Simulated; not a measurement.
{"formula": "NiPt3Zn2", "space_group": "P4/mmm", "property": "magnetic ground state among collinear orders", "method": {"name": "r²SCAN", "program": "dft", "known_error": "On metals of V to Ni other than oxides and halides in our tests, it told rightly whether a magnet has a net moment or is an antiferromagnet in 82 of 96, made strong magnets' net moments 14% too large on average, and gave moments to 13 of 22 that have no magnetic order. Its competing phases and elements may have used any of our builds. Put on one zero, their energies agreed within 0.13 meV per atom in nine of ten, but about one magnetic run in fifty ended in another state."}, "notes": ["The moments are spins alone, and a site's is that within a sphere whose radius is about 0.4 of its atom's shortest bond.", "A label such as Pt2 counts that element's sites, in the structure's order.", "The values with spin–orbit coupling rest on a further run, with no atom moved and the spins started along c. All the others leave it out.", "Plain r²SCAN's moments in the antiferromagnetic metals that we tested were about right where the measured ones are large, but 1 to 2 μB too high where those are about 2 μB or less. Plain r²SCAN also gives moments, small or large, to many metals that have no magnetic order."], "caution": "Some of these results are doubtful; see the notes after them.", "values": {"magnetic_order": "antiferromagnetic", "kind_of_order_is_decided_in_this_method": false, "net_moment_μB_per_formula_unit": 0.0, "site_moments_μB": {"Ni": [0.98, -0.98], "Pt2": [0.11, -0.11]}, "with_spin_orbit": {"sizes_of_spin_moments_μB": {"Ni": 0.96}}, "without_it_on_the_same_k_points": {"sizes_of_spin_moments_μB": {"Ni": 0.99}}, "list_of_orders": [{"order": "parallel spins", "energy_meV_per_magnetic_atom": 0}, {"order": "the ground state's order (spins opposed in none of the Ni–Ni pairs at 3.10 Å and all at 8.63 Å)", "energy_meV_per_magnetic_atom": 3.5}, {"order": "spins opposed in 1/4 of the Ni–Ni pairs at 3.10 Å and none at 8.63 Å", "energy_meV_per_magnetic_atom": 42}, {"order": "spins opposed in all of the Ni–Ni pairs at 3.10 Å and none at 8.63 Å", "energy_meV_per_magnetic_atom": 47}]}, "structure": {"cell": {"a": 3.093, "c": 8.658}, "sites": [["Ni", "1a", 0, 0, 0], ["Pt", "1d", 0.5, 0.5, 0.5], ["Pt", "2h", 0.5, 0.5, 0.1605], ["Zn", "2g", 0, 0, 0.3272]], "relaxed_in": "r²SCAN", "starting_structure": "a calculated one from the Alexandria database"}, "ground_state": {"method": "r²SCAN", "program": "dft", "energy_above_hull_meV_per_atom": 49}, "notes_on_the_results": {"notes": ["By their coarse meshes of k-points, the list's energies can be several meV off.", "In a separate calculation of its elastic constants at 0 K, a strain lowered the structure's energy, so it came out mechanically unstable. These values are for it undistorted.", "The magnetic order is undecided, since the lowest states are too close to rank with confidence. One of them has a net moment of 1.2 μB per formula unit, and the values are for another. Spins are parallel out to 6.92 Å, and opposed in all of the Ni–Ni pairs at 8.66 Å and in none at 8.75 Å. The spins form alternating (001) layers, 8.7 Å apart.", "This is the lowest state found from nine collinear starts. The list's distances and energies, per Ni, are from rougher runs with fewer k-points, on the structure relaxed from parallel spins. With the two compared states relaxed and with the full k-points, this state lies 3.6 meV per Ni below parallel spins. The list leaves out further states, from +54 up."]}}